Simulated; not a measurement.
{"formula": "HfB2", "space_group": "P6/mmm", "property": "relaxed structure and ground state", "method": {"name": "AM05", "program": "VASP 6.6.1", "in_general": "The crystal is relaxed with density functional theory in VASP, a plane-wave PAW code, using AM05, a GGA functional, with spin. DFT starts from a learned potential's guess (PET-MAD or PET-OMat) where that lies near the starting structure, and from the starting structure too where the guess goes far. A few collinear magnetic orders are tried wherever a moment survives, and the relaxation keeps the starting symmetry unless such an order lowers it. All this is at 0 K, for perfectly ordered crystals, without zero-point energy, spin–orbit coupling, a Hubbard U or long-range dispersion forces. VASP gives the energies, forces and stresses, and our own optimiser moves the atoms and the cell, with the stress corrected for the finite cutoff."}, "values": {"volume_Å3_per_atom": 9.72, "density_g_per_cm3": 11.39, "formation_energy_eV_per_atom": -1.092, "band_gap_eV": 0.0, "magnetic_order": "none"}, "structure": {"cell": {"a": 3.127, "c": 3.444}, "sites": [["Hf", "1a", 0, 0, 0], ["B", "2d", "1/3", "2/3", 0.5]], "relaxed_in": "AM05", "starting_structure": "a measured one from the Crystallography Open Database", "before_relaxation": {"space_group": "P6/mmm", "cell": {"a": 3.14, "c": 3.48}, "sites": [["Hf", "1a", 0, 0, 0], ["B", "2d", "1/3", "2/3", 0.5]]}}, "measured": ["Measured at an unlisted temperature: a = 3.140 Å and c = 3.480 Å (Holleck, Journal of Nuclear Materials, 1967; COD 1510711). The relaxed volume is 1.9% smaller."], "notes_on_the_results": {"notes": ["Relaxed HfB₂: space group P6/mmm, 3 atoms in the primitive cell, 9.72 Å³ per atom, 11.39 g/cm³", "Neighbours: Hf has 12 B at 2.50 Å and 8 Hf (6 at 3.13 and 2 at 3.44 Å). B has 3 B at 1.81 Å and 6 Hf at 2.50 Å.", "Formation energy: −1.092 eV per atom, from hcp Hf (space group P6_3/mmc) and α-rhombohedral B (space group R-3m).", "Magnetism: no moments. No lower state came from starting with parallel spins.", "Band gap (AM05): none, so it is a metal. Its electrons could fill whole bands, but these overlap the next by at least 1.34 eV. The density of states at the Fermi level, averaged over about 0.1 eV, is 0.09 per eV per atom."]}, "run_times": {"this_calculation": ["VASP, AM05 single point, 3 runs (3 atoms, light settings): from 12 s (6×6×6 k-mesh, spin-polarised) to 30 s (900 k-points) on 16 vCPUs (AMD EPYC), summing to 55 s.", "The learned potential PET-OMat, finite-difference Hessian to precondition DFT's relaxation, 2 runs (3 atoms): 7 to 8 s each on 4 vCPUs (AMD EPYC).", "VASP, AM05 relaxation, 2 runs (3 atoms, 3 steps): 34 s (900 k-points) and 34 s (4,624 k-points) on 16 vCPUs.", "VASP, AM05 single point with band energies (3 atoms, 2,028 k-points, bands at 288 k-points): 17 s on 16 vCPUs (AMD EPYC).", "Together these used 38 vCPU-minutes."]}}